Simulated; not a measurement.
{"formula": "BaGa2Se4", "space_group": "Cccm", "property": "effective masses", "method": {"name": "r²SCAN+rVV10 without spin–orbit coupling or phonons, as the bare bands' conductivity masses, averaged over each edge's carriers at 300 K", "program": "The DFT code and BoltzTraP2 26.3.1", "known_error": "In our tests against HSE06 with spin–orbit coupling, r²SCAN's mean masses were 8% off for the electrons of 12 semiconductors and 13% off for the holes of nine, which were mostly too light."}, "notes": ["A carrier's mass is the harmonic mean over directions.", "The distance to the next band is the least at one k-point, among the states within 0.1 eV of the edge.", "Coordinates of k are in the reciprocal axes of the conventional cell.", "The remaining notes are on the crystal's structure and ground state.", "The gap in r²SCAN+rVV10 is typically 20 to 30% too narrow, by our tests."], "structure": {"cell": {"a": 6.269, "b": 11.282, "c": 11.337}, "sites": [["Ba", "4a", 0, 0, 0.25], ["Ga", "8l", 0.0007, 0.2576, 0], ["Se", "8k", 0.25, 0.25, 0.1629], ["Se", "8l", 0.2401, 0.9132, 0]], "relaxed_in": "r²SCAN+rVV10", "starting_structure": "a calculated one from the Materials Project"}, "values": {"electron_mass_mₑ": 0.38, "electron_masses_by_direction_mₑ": {"along a": 0.35, "along c": 0.38, "along b": 0.41}, "electron_density_of_states_mass_mₑ": 0.37, "effective_density_of_conduction_states_at_300_K_per_cm3": 5.7e+18, "conduction_bottom_at": "zone-boundary point k = (0, 1, 0)", "distance_to_the_next_conduction_band_eV": 1.02, "hole_mass_mₑ": 1.0, "hole_masses_by_direction_mₑ": {"along b": 0.76, "along a": 1.1, "along c": 1.2}, "hole_density_of_states_mass_mₑ": 2.4, "effective_density_of_valence_states_at_300_K_per_cm3": 9.5e+19, "valence_top_at": "Γ", "distance_to_the_next_valence_band_eV": 0.0}, "ground_state": {"method": "r²SCAN+rVV10", "program": "dft", "energy_above_hull_meV_per_atom": 0, "magnetic_order": "none"}, "run_times": {"this_property": ["r²SCAN+rVV10 single point with band energies, 6 runs (14 atoms, 24 k-points): from 8 s (bands at 34 k-points) to 43 s (bands at 320 k-points) on 16 vCPUs (AMD EPYC), summing to 2.8 min.", "r²SCAN+rVV10 single point with band energies (14 atoms, 24 k-points, bands at 1 k-point): 12 s on 4 vCPUs (AMD EPYC).", "BoltzTraP2, band interpolation and Boltzmann transport (14 atoms, 5 bands, 583 irreducible k-points): 14 s on 4 vCPUs (AMD EPYC).", "Together these used 46 vCPU-minutes."]}}